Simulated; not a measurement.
{"formula": "BaTiO3", "space_group": "R3m", "property": "electronic permittivity and Born charges", "method": {"name": "HSE06 perturbation theory, with the ions held, on the structure from r²SCAN", "program": "dft", "known_error": "In our tests of HSE06 on 19 crystals without moments, the electronic permittivity was typically 2% from the measured one, and at worst 35% too low."}, "notes": ["The indices and the reflectance, at normal incidence, hold well below the gap and above the vibrations, and the polarisability is by Clausius and Mossotti's relation. A single permittivity is a mean over directions, and the single index and the reflectance follow from the mean electronic permittivity. The principal indices are listed lowest first, and the birefringence is their spread.", "Tensors have x along a and y in the plane of a and b, and a Born tensor is that of the atom at its site's listed position, with a row for each direction of the field.", "The structure's stability wasn't tested in HSE06.", "The remaining notes are on the crystal's structure and ground state.", "The gap in r²SCAN is typically 20 to 30% too narrow, by our tests."], "values": {"electronic_permittivity": 4.85, "refractive_index": 2.2, "principal_refractive_indices": [2.135, 2.236, 2.236], "birefringence": 0.101, "reflectance_below_the_gap": 0.141, "electronic_polarisability_Å3_per_formula_unit": 8.74, "electronic_permittivity_tensor": [[5.0, 0, 0], [0, 5.0, 0], [0, 0, 4.56]], "born_charges_e": [{"site": "Ba", "mean": 2.76, "tensor": [[2.78, 0, 0], [0, 2.78, 0], [0, 0, 2.73]]}, {"site": "Ti", "mean": 5.88, "tensor": [[6.24, 0, 0], [0, 6.24, 0], [0, 0, 5.16]]}, {"site": "O", "mean": -2.88, "tensor": [[-3.55, 0.94, 1.17], [0.94, -2.47, -0.67], [0.96, -0.56, -2.63]]}]}, "measured": ["Measured on BaTiO3 (P4mm): electronic permittivity 5.76 (approximate, square of visible refractive index 2.4).", "Measured on BaTiO3 (tetragonal perovskite, P4mm): electronic permittivity 5.3 (single crystal, ellipsometry).", "Measured on BaTiO3 (P4mm): electronic permittivity 5.8 (square of refractive index).", "Measured on BaTiO3 (P4mm): refractive index 2.49 (at 514 nm).", "Measured on BaTiO3 (perovskite): refractive index 2.4 (optical).", "Measured on BaTiO3 (P4mm): refractive index 2.39 (single crystal, wavelength not explicitly stated).", "Measured on BaTiO3 (tetragonal, P4mm): size of the birefringence 0.055 (single crystal, at 589 nm, 298 K, optically negative, nc < na).", "Measured on BaTiO3 (P4mm): size of the birefringence 0.056 (single crystal, at 546 nm, 298 K).", "Measured on BaTiO3 (tetragonal, P4mm): size of the birefringence 0.073 (single crystal, 293 K, average of four crystals, optically negative)."], "structure": {"cell": {"a": 5.68, "c": 6.994}, "sites": [["Ba", "3a", 0, 0, 0], ["Ti", "3a", 0, 0, 0.4866], ["O", "9b", 0.1635, 0.8365, 0.3496]], "relaxed_in": "r²SCAN", "starting_structure": "a measured one from the Crystallography Open Database"}, "ground_state": {"method": "r²SCAN", "program": "dft", "energy_above_hull_meV_per_atom": 0, "magnetic_order": "none"}, "run_times": {"this_property": ["HSE06 single point (5 atoms, 54 k-points): 6 s on 16 vCPUs (AMD EPYC).", "HSE06 DFPT permittivity and Born charges with their ground state (5 atoms, 54 k-points, 96-point k-mesh for the field's response in a reduced basis, 3×3×3 k-mesh for the exact exchange in that response): 5.3 min on 16 vCPUs (Intel Xeon).", "Together these used 86 vCPU-minutes."]}}